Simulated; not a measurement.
{"formula": "La2MgHfO6", "space_group": "P2_1/c", "property": "infrared spectrum", "method": {"name": "r²SCAN, from the harmonic vibrations at Γ and the Born charges", "program": "dft", "known_error": "In our tests of r²SCAN on 200 measured infrared and Raman lines of 41 crystals, half of the frequencies were within 1.6% and nine in ten within 7%, soft ones worst, but no intensity was compared with a measurement."}, "notes": ["By symmetry, the optical modes are 12Ag + 12Bg, seen in Raman spectra alone; and 17Au + 16Bu, seen in infrared spectra alone.", "Only a few kinds of bond are examined in naming a mode's motion, so it may also stretch others.", "The lines are at their harmonic, transverse frequencies. Stability away from Γ wasn't calculated. Intensities are areas, averaged over directions and for a mole of the formula as it's written. A relative one has the largest as 100, and is null where symmetry forbids the line. Brackets give the direction of the field that is absorbed. Only the main shares of the kinetic energy are given.", "The values leave out spin–orbit coupling.", "The remaining notes are on the crystal's structure and ground state.", "The gap in r²SCAN is typically 20 to 30% too narrow, by our tests."], "caution": "Some of these results are doubtful; see the notes after them.", "structure": {"cell": {"a": 5.66, "b": 5.761, "c": 9.833, "beta": 124.92}, "sites": [["La", "4e", 0.2384, 0.0419, 0.7489], ["Mg", "2a", 0, 0, 0], ["Hf", "2d", 0.5, 0, 0.5], ["O", "4e", 0.1581, 0.2042, 0.451], ["O", "4e", 0.2443, 0.7079, 0.4484], ["O", "4e", 0.3463, 0.0296, 0.2516]], "relaxed_in": "r²SCAN", "starting_structure": "a calculated one from the Alexandria database"}, "values": {"infrared_active_lines": 33, "strongest_line_cm-1": 235, "its_intensity_km_per_mol": 986, "total_intensity_km_per_mol": 9253, "highest_polar_longitudinal_frequency_cm-1": 639, "lines": [{"frequency_cm-1": 82, "symmetry": "Au (∥ b)", "relative_intensity": 0, "raman_active": false, "kinetic_energy": "La 57%, Hf 36%"}, {"frequency_cm-1": 91, "symmetry": "Bu (⊥ b)", "relative_intensity": 0, "raman_active": false, "kinetic_energy": "La 53%, Hf 44%"}, {"frequency_cm-1": 97, "symmetry": "Au (∥ b)", "relative_intensity": 0, "raman_active": false, "kinetic_energy": "La 84%"}, {"frequency_cm-1": 99, "symmetry": "Ag", "relative_intensity": null, "raman_active": true, "kinetic_energy": "La 93%"}, {"frequency_cm-1": 110, "symmetry": "Bg", "relative_intensity": null, "raman_active": true, "kinetic_energy": "La 98%"}, {"frequency_cm-1": 119, "symmetry": "Ag", "relative_intensity": null, "raman_active": true, "kinetic_energy": "La 62%, O 38%"}, {"frequency_cm-1": 127, "symmetry": "Ag", "relative_intensity": null, "raman_active": true, "kinetic_energy": "La 94%"}, {"frequency_cm-1": 135, "symmetry": "Bu (⊥ b)", "relative_intensity": 57, "raman_active": false, "kinetic_energy": "La 42%, O 38%, Hf 18%"}, {"frequency_cm-1": 140, "symmetry": "Au (∥ b)", "relative_intensity": 27, "raman_active": false, "kinetic_energy": "Hf 48%, La 34%, O 15%"}, {"frequency_cm-1": 142, "symmetry": "Bg", "relative_intensity": null, "raman_active": true, "kinetic_energy": "La 97%"}, {"frequency_cm-1": 144, "symmetry": "Bu (⊥ b)", "relative_intensity": 42, "raman_active": false, "kinetic_energy": "La 40%, Hf 38%, O 19%"}, {"frequency_cm-1": 151, "symmetry": "Au (∥ b)", "relative_intensity": 14, "raman_active": false, "kinetic_energy": "Hf 74%, O 16%"}, {"frequency_cm-1": 155, "symmetry": "Bu (⊥ b)", "relative_intensity": 19, "raman_active": false, "kinetic_energy": "La 41%, Hf 34%, O 20%"}, {"frequency_cm-1": 158, "symmetry": "Bg", "relative_intensity": null, "raman_active": true, "kinetic_energy": "La 86%"}, {"frequency_cm-1": 162, "symmetry": "Au (∥ b)", "relative_intensity": 13, "raman_active": false, "kinetic_energy": "La 44%, O 29%, Hf 18%"}, {"frequency_cm-1": 166, "symmetry": "Bg", "relative_intensity": null, "raman_active": true, "kinetic_energy": "O 97%"}, {"frequency_cm-1": 195, "symmetry": "Ag", "relative_intensity": null, "raman_active": true, "kinetic_energy": "O 57%, La 43%"}, {"frequency_cm-1": 207, "symmetry": "Bg", "relative_intensity": null, "raman_active": true, "kinetic_energy": "O 99%"}, {"frequency_cm-1": 225, "symmetry": "Au (∥ b)", "relative_intensity": 50, "raman_active": false, "kinetic_energy": "O 70%, Hf 25%"}, {"frequency_cm-1": 235, "symmetry": "Bu (⊥ b)", "relative_intensity": 100, "raman_active": false, "kinetic_energy": "O 58%, Hf 37%"}, {"frequency_cm-1": 242, "symmetry": "Bu (⊥ b)", "relative_intensity": 80, "raman_active": false, "kinetic_energy": "O 51%, Hf 37%"}, {"frequency_cm-1": 247, "symmetry": "Au (∥ b)", "relative_intensity": 3, "raman_active": false, "kinetic_energy": "O 74%, Mg 17%"}, {"frequency_cm-1": 249, "symmetry": "Au (∥ b)", "relative_intensity": 77, "raman_active": false, "kinetic_energy": "O 73%, Hf 22%"}, {"frequency_cm-1": 251, "symmetry": "Bu (⊥ b)", "relative_intensity": 3, "raman_active": false, "kinetic_energy": "O 70%, Mg 18%"}, {"frequency_cm-1": 267, "symmetry": "Ag", "relative_intensity": null, "raman_active": true, "kinetic_energy": "O 98%"}, {"frequency_cm-1": 295, "symmetry": "Au (∥ b)", "relative_intensity": 3, "raman_active": false, "kinetic_energy": "Mg 54%, O 40%"}, {"frequency_cm-1": 306, "symmetry": "Ag", "relative_intensity": null, "raman_active": true, "kinetic_energy": "O 97%"}, {"frequency_cm-1": 306, "symmetry": "Au (∥ b)", "relative_intensity": 2, "raman_active": false, "kinetic_energy": "O 64%, Mg 23%"}, {"frequency_cm-1": 308, "symmetry": "Bg", "relative_intensity": null, "raman_active": true, "kinetic_energy": "O 93%"}, {"frequency_cm-1": 309, "symmetry": "Bu (⊥ b)", "relative_intensity": 55, "raman_active": false, "kinetic_energy": "O 80%"}, {"frequency_cm-1": 320, "symmetry": "Bu (⊥ b)", "relative_intensity": 24, "raman_active": false, "kinetic_energy": "O 71%, Mg 21%"}, {"frequency_cm-1": 322, "symmetry": "Au (∥ b)", "relative_intensity": 10, "raman_active": false, "kinetic_energy": "O 60%, Mg 38%"}, {"frequency_cm-1": 332, "symmetry": "Ag", "relative_intensity": null, "raman_active": true, "kinetic_energy": "O 99%"}, {"frequency_cm-1": 337, "symmetry": "Bu (⊥ b)", "relative_intensity": 80, "raman_active": false, "kinetic_energy": "Mg 69%, O 29%", "motion": "stretches Mg–O"}, {"frequency_cm-1": 345, "symmetry": "Bu (⊥ b)", "relative_intensity": 88, "raman_active": false, "kinetic_energy": "Mg 74%, O 25%", "motion": "stretches Mg–O"}, {"frequency_cm-1": 349, "symmetry": "Au (∥ b)", "relative_intensity": 52, "raman_active": false, "kinetic_energy": "Mg 88%", "motion": "stretches Mg–O"}, {"frequency_cm-1": 364, "symmetry": "Bg", "relative_intensity": null, "raman_active": true, "kinetic_energy": "O 95%"}, {"frequency_cm-1": 367, "symmetry": "Bu (⊥ b)", "relative_intensity": 17, "raman_active": false, "kinetic_energy": "Mg 75%, O 21%", "motion": "stretches Mg–O"}, {"frequency_cm-1": 390, "symmetry": "Au (∥ b)", "relative_intensity": 14, "raman_active": false, "kinetic_energy": "O 56%, Mg 36%"}, {"frequency_cm-1": 408, "symmetry": "Bg", "relative_intensity": null, "raman_active": true, "kinetic_energy": "O 99%"}, {"frequency_cm-1": 410, "symmetry": "Ag", "relative_intensity": null, "raman_active": true, "kinetic_energy": "O 100%"}, {"frequency_cm-1": 416, "symmetry": "Ag", "relative_intensity": null, "raman_active": true, "kinetic_energy": "O 100%"}, {"frequency_cm-1": 440, "symmetry": "Bu (⊥ b)", "relative_intensity": 1, "raman_active": false, "kinetic_energy": "O 90%"}, {"frequency_cm-1": 463, "symmetry": "Au (∥ b)", "relative_intensity": 3, "raman_active": false, "kinetic_energy": "O 85%", "motion": "stretches Mg–O"}, {"frequency_cm-1": 481, "symmetry": "Bg", "relative_intensity": null, "raman_active": true, "kinetic_energy": "O 100%"}, {"frequency_cm-1": 502, "symmetry": "Bu (⊥ b)", "relative_intensity": 2, "raman_active": false, "kinetic_energy": "O 97%", "motion": "stretches Hf–O"}, {"frequency_cm-1": 507, "symmetry": "Ag", "relative_intensity": null, "raman_active": true, "kinetic_energy": "O 100%", "motion": "stretches Hf–O"}, {"frequency_cm-1": 510, "symmetry": "Au (∥ b)", "relative_intensity": 34, "raman_active": false, "kinetic_energy": "O 97%", "motion": "stretches Hf–O"}, {"frequency_cm-1": 517, "symmetry": "Ag", "relative_intensity": null, "raman_active": true, "kinetic_energy": "O 100%", "motion": "stretches Hf–O"}, {"frequency_cm-1": 518, "symmetry": "Bu (⊥ b)", "relative_intensity": 33, "raman_active": false, "kinetic_energy": "O 98%", "motion": "stretches Hf–O"}, {"frequency_cm-1": 521, "symmetry": "Au (∥ b)", "relative_intensity": 4, "raman_active": false, "kinetic_energy": "O 96%", "motion": "stretches Hf–O and Mg–O"}, {"frequency_cm-1": 525, "symmetry": "Bg", "relative_intensity": null, "raman_active": true, "kinetic_energy": "O 100%", "motion": "stretches Hf–O"}, {"frequency_cm-1": 540, "symmetry": "Bu (⊥ b)", "relative_intensity": 28, "raman_active": false, "kinetic_energy": "O 98%", "motion": "stretches Hf–O and Mg–O"}, {"frequency_cm-1": 546, "symmetry": "Au (∥ b)", "relative_intensity": 2, "raman_active": false, "kinetic_energy": "O 89%", "motion": "stretches Hf–O"}, {"frequency_cm-1": 615, "symmetry": "Bg", "relative_intensity": null, "raman_active": true, "kinetic_energy": "O 98%", "motion": "stretches Hf–O and Mg–O"}, {"frequency_cm-1": 684, "symmetry": "Bg", "relative_intensity": null, "raman_active": true, "kinetic_energy": "O 100%", "motion": "stretches Hf–O"}, {"frequency_cm-1": 693, "symmetry": "Ag", "relative_intensity": null, "raman_active": true, "kinetic_energy": "O 100%", "motion": "stretches Hf–O"}]}, "ground_state": {"method": "r²SCAN", "program": "dft", "energy_above_hull_meV_per_atom": 0, "magnetic_order": "none"}, "notes_on_the_results": {"notes": ["The second strongest line, at 345 cm⁻¹, is 88% as strong as the strongest, so a small error could make them change places.", "The Born charges, as means over directions and each element's atoms, are 4.19 for La, 2.28 for Mg, 4.78 for Hf and −2.58 for O. A line's dipole needn't follow from the mean Born charges, since their principal values run from −3.29 to −1.96 for O."]}, "run_times": {"this_property": ["r²SCAN DFPT Γ-point phonons, permittivity and Born charges with their ground state (20 atoms, 36 k-points, further k-points of its own for the field's response): 66 s on 16 vCPUs (AMD EPYC)."]}}